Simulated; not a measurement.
{"formula": "TaRh3", "space_group": "R-3m", "property": "orbital make-up of the electronic states", "method": {"name": "r²SCAN, with Löwdin's projections of the states", "program": "our DFT code", "known_error": "In our tests on 61 crystals, our DFT code and VASP agreed within 0.05 eV on a centre and 1 point on a share nine times in ten, but another choice of orbitals often changes a share by 10 to 60% of itself, and typically moves a centre by 0.1 eV, or by 0.3 for an early metal's d and 0.7 for a metal's p."}, "notes": ["Our DFT code projects the states on free atoms' orbitals, made orthogonal by Löwdin's method, and our own script averages over energy, so counts and shares are approximate.", "A shell's centre is the mean energy of the middle 80% of its filled states, over all its element's atoms, and its marks are the means around their 10% and 90% points. Its count includes its share of the bonds, so a formally empty shell has one too.", "Energies are from the Fermi level, and states are counted down to −12 eV, or −17 for Ta 5d. A shell may have gaps between its marks, so its centre is a mean and needn't be a level. Weight in a distant band can pull a mark far out, and the centre too.", "Densities of states are of both spins, and are converged to about 5%, except beside narrow peaks and in dips. Those at the Fermi level are averaged over about 0.1 eV, so beside a steep edge they take in its tail.", "The rest of the states lies in shells that aren't named, such as most elements' outer s, or in no orbital, as between the atoms. Most metals' empty p shells aren't projected on, so their neighbours' counts and shares take in part of that weight.", "These states are calculated without spin–orbit coupling, which would split Ta 5d."], "values": {"filled_shells": {"Ta 5d": {"electrons_per_atom": 3.8, "centre_eV": -3.16, "lower_mark_eV": -5.5, "upper_mark_eV": -0.7}, "Rh 4d": {"electrons_per_atom": 8.2, "centre_eV": -3.06, "lower_mark_eV": -5.3, "upper_mark_eV": -1.0}}, "states_at_the_fermi_level_per_eV_per_atom": 0.5, "mean_states_per_eV_per_atom_in_ranges_from_the_fermi_level": {"−1.5 to 0 eV": 1.04, "−0.3 to 0 eV": 0.58, "0 to 0.3 eV": 0.6, "0 to 1.5 eV": 0.5}, "shares_at_the_fermi_level_percent": {"Rh 4d": 75, "Ta 5d": 12, "the rest": 13}, "states_at_the_fermi_level_per_eV_per_atom_of_its_element": {"Ta 5d": 0.24, "Rh 4d": 0.5}}, "structure": {"cell": {"a": 5.483, "c": 19.947}, "sites": [["Ta", "3a", 0, 0, 0], ["Ta", "6c", 0, 0, 0.219], ["Rh", "9e", 0.5, 0, 0], ["Rh", "18h", 0.1638, 0.8362, 0.556]], "relaxed_in": "r²SCAN", "starting_structure": "a calculated one from the Alexandria database"}, "ground_state": {"method": "r²SCAN", "program": "our DFT code", "energy_above_hull_meV_per_atom": 16, "magnetic_order": "none"}, "notes_on_the_results": {"notes": ["Within 1.5 eV of the Fermi level the density of states, per eV and atom and averaged over about 0.1 eV, is highest (1.46) at −1.10 eV. Within 1.5 eV of the Fermi level it is lowest (0.081) at +0.90 eV.", "The remaining notes are on the crystal's structure and ground state.", "The crystal lies 16 meV per atom above another structure of this formula, a measured one (COD 1537859) in space group Pm-3m."]}, "run_times": {"this_property": ["Our DFT code, r²SCAN single point with density of states (12 atoms, 8×8×8 k-mesh, 14×14×14 k-mesh for the density of states): 38 s on 16 vCPUs (Intel Xeon)."]}}